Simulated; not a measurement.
{"material": "HfNi₂Si₂ on 3C-SiC(001)", "family": "contacts to silicon carbide", "design": {"semiconductor": "3C-SiC", "face": "(001)", "contact": "HfNi2Si2"}, "name": "HfNi₂Si₂ on 3C-SiC(001)", "semiconductor": "3C-SiC", "semiconductor_face": "(001)", "contact": "HfNi2Si2", "contact_structure": "relaxed from COD 1539240", "contact_space_group": "I4/mmm", "spin": "none, so any magnetic order is left out", "terminating_element": null, "segregated_element": null, "method": "Periodic cells of alternating semiconductor and contact, each with two interfaces and its own orientation of the contact, which takes the strain. The learned potential PET-MAD chose each cell's endings and arrangement. Our DFT code then relaxed all but the semiconductor's middle in r²SCAN (PAW, 480 eV). A barrier joins r²SCAN's Fermi level to the bulk's HSE06 band edges through the electrostatic potential in that middle, with spin–orbit coupling in the valence edge. It and the interface energy are means of the cell's two interfaces. The interface energy is against the bulk semiconductor and the strained contact, whose strain energy is the learned potential's, at the chemical potentials given, which are in the middle of any range that is left free, and against the pure element for any added atoms. That with no reservoir has each cell at the potentials that favour it least, of those that the two crystals allow. A relaxation has settled once its forces are under 0.12 eV/Å and the next step promises under 0.03 eV, or once they are under 0.35 eV/Å and two steps have gained under 0.03 eV.", "check_against_measurements": {"summary": "This method failed its comparison with measurements on such contacts. Against 8 published barriers of cleanly laid or reacted contacts on bare 6H-SiC, it was 0.39 eV off (root mean square), and 0.18 eV too high on average. Seven more, on oxygen-covered 3C-SiC, were 0.71 eV too low. Over all 15, the difference between two contacts was 0.51 eV off, which is worse than the 0.41 eV of predicting none, and had the right sign in only 12 of 23 pairs that differ by 0.2 eV or more. Most compounds, and interface energies, are unchecked. The calculated gaps are 0.11 to 0.14 eV under the measured ones in Hara's thesis (Kyoto University). So these values are this method's, and aren't known to be a real contact's.", "properties": {}}, "notes": ["with one cell, the barrier is that of the arrangement found, and another search could give a different one", "every interface is clean and at 0 K; the search lets the outer 3 to 4 Å of each crystal mix, which for a reactive metal can take up most or all of the contact, as that may be only 11 Å thick", "the search is short and can miss the lowest arrangement, and the barriers have no image lowering or band bending", "the k-mesh is shifted to leave out the zone's centre, so states at a band's very edge aren't sampled; a negative barrier means that the Fermi level lies in the band, and its size is rough", "VASP supplied the band edges' small steps from the k-mesh to the true extrema, and the spin–orbit shift"], "electron_barrier_eV": 0.7, "hole_barrier_eV": 1.52, "hse06_band_gap_eV": 2.22, "interface_energy_J_per_m2": 2.18, "interface_energy_with_no_reservoir_J_per_m2": 2.93, "values_are": "means over the cells", "cells_without_a_result": 0, "barrier_standard_error_eV": 0.27, "barrier_standard_error_is": "from the 0.27 eV by which such a contact's cells usually scatter", "chemical_potentials_against_the_elements_eV": {"Si": -0.36, "C": -0.36, "Hf": -1.58, "Ni": -0.79}, "cells": [{"contact_face": "(001)", "contact_strains_percent": [4.6, 4.6], "area_angstrom2": 75.8, "formula": "C72Hf15Ni39Si111", "electron_barrier_eV": 0.7, "hole_barrier_eV": 1.52, "interface_energy_J_per_m2": 2.18, "k_mesh": [4, 4, 1], "largest_force_eV_per_angstrom": 0.041, "relaxation_settled": true, "thickest_mixed_layer_angstrom": 0.6, "contact_atoms": 84, "contact_atoms_over_3.6_angstrom_from_the_semiconductors": 51, "structure_from_the_learned_potential": {"lattice_angstrom": [[6.157, 6.157, 0.0], [-6.157, 6.157, 0.0], [4.047, 0.648, 36.775]], "species": ["Hf", "Hf", "Hf", "Hf", "Hf", "Si", "Si", "Si", "Si", "Si", "Ni", "Ni", "Ni", "Ni", "Ni", "Ni", "Ni", "Ni", "Ni", "Ni", "Si", "Si", "Si", "Si", "Si", "Si", "Si", "Si", "C", "C", "C", "C", "C", "C", "C", "C", "Si", "Si", "Si", "Si", "Si", "Si", "Si", "Si", "C", "C", "C", "C", "C", "C", "C", "C", "Si", "Si", "Si", "Si", "Si", "Si", "Si", "Si", "C", "C", "C", "C", "C", "C", "C", "C", "Si", "Si", "Si", "Si", "Si", "Si", "Si", "Si", "C", "C", "C", "C", "C", "C", "C", "C", "Si", "Si", "Si", "Si", "Si", "Si", "Si", "Si", "C", "C", "C", "C", "C", "C", "C", "C", "Si", "Si", "Si", "Si", "Si", "Si", "Si", "Si", "C", "C", "C", "C", "C", "C", "C", "C", "Si", "Si", "Si", "Si", "Si", "Si", "Si", "Si", "C", "C", "C", "C", "C", "C", "C", "C", "Si", "Si", "Si", "Si", "Si", "Si", "Si", "Si", "C", "C", "C", "C", "C", "C", "C", "C", "Si", "Si", "Si", "Si", "Si", "Si", "Si", "Si", "C", "C", "C", "C", "C", "C", "C", "C", "Si", "Si", "Si", "Si", "Si", "Si", "Si", "Si", "Ni", "Ni", "Ni", "Ni", "Ni", "Ni", "Ni", "Ni", "Ni", "Si", "Si", "Si", "Si", "Si", "Si", "Hf", "Hf", "Hf", "Hf", "Hf", "Si", "Si", "Si", "Si", "Si", "Ni", "Ni", "Ni", "Ni", "Ni", "Ni", "Ni", "Ni", "Ni", "Ni", "Si", "Si", "Si", "Si", "Si", "Hf", "Hf", "Hf", "Hf", "Hf", "Si", "Si", "Si", "Si", "Si", "Ni", "Ni", "Ni", "Ni", "Ni", "Ni", "Ni", "Ni", "Ni", "Ni", "Si", "Si", "Si", "Si", "Si"], "cartesian_positions_angstrom": [[0.551, 5.419, -14.58], [-3.089, 6.665, -14.543], [4.177, 4.351, -14.568], [-0.734, 1.771, -14.574], [1.929, 9.275, -14.354], [1.622, 2.971, -13.238], [-1.639, 3.976, -13.099], [-1.357, 8.539, -12.778], [2.62, 6.353, -13.014], [-5.258, 6.036, -12.872], [-1.314, 6.262, -12.402], [4.782, 6.053, -12.41], [0.757, 7.636, -12.493], [-3.415, 4.853, -12.112], [3.31, 8.279, -12.117], [0.133, 10.213, -12.067], [0.339, 4.512, -12.081], [-3.372, 7.596, -12.016], [3.042, 4.288, -12.067], [0.057, 1.854, -12.0], [-1.532, 4.648, -10.49], [-1.818, 7.651, -10.37], [-1.524, 10.751, -10.43], [-1.478, 1.568, -10.357], [1.738, 7.762, -10.445], [1.499, 10.763, -10.319], [1.628, 4.592, -10.294], [1.462, 1.565, -10.24], [-1.542, 9.202, -9.3], [-1.53, 3.129, -9.28], [-1.55, 6.147, -9.285], [4.626, 6.147, -9.284], [1.574, 6.204, -9.309], [-4.658, 6.14, -9.212], [1.546, 9.224, -9.251], [1.542, 3.097, -9.162], [0.009, 6.177, -8.217], [-3.087, 6.145, -8.168], [-0.007, 9.213, -8.194], [-3.061, 3.092, -8.178], [3.095, 6.169, -8.187], [6.131, 6.15, -8.149], [-3.062, 9.235, -8.147], [-0.017, 3.108, -8.15], [-0.014, 10.756, -7.086], [3.088, 7.704, -7.09], [-0.001, 7.691, -7.094], [-0.001, 4.652, -7.086], [-3.071, 7.688, -7.076], [-3.078, 4.617, -7.075], [3.088, 4.631, -7.083], [-0.017, 1.548, -7.075], [1.542, 7.697, -6.001], [1.533, 10.77, -5.994], [1.541, 4.628, -5.996], [1.536, 1.541, -5.993], [-1.534, 7.691, -5.989], [-1.537, 4.629, -5.988], [-1.539, 10.774, -5.984], [4.614, 7.7, -5.983], [-1.539, 3.085, -4.899], [-1.539, 6.16, -4.895], [-4.621, 6.156, -4.904], [1.539, 3.084, -4.905], [1.541, 6.162, -4.902], [1.538, 9.233, -4.903], [-1.54, 9.233, -4.899], [4.618, 6.158, -4.897], [0.0, 0.0, -3.81], [0.0, 3.079, -3.81], [-3.079, 3.079, -3.81], [-3.079, 6.157, -3.81], [3.079, 3.079, -3.81], [3.079, 6.157, -3.81], [0.0, 6.157, -3.81], [0.0, 9.236, -3.81], [0.0, 1.539, -2.721], [0.0, 4.618, -2.721], [-3.079, 4.618, -2.721], [-3.079, 7.696, -2.721], [3.079, 4.618, -2.721], [3.079, 7.696, -2.721], [0.0, 7.696, -2.721], [0.0, 10.775, -2.721], [1.539, 10.775, -1.633], [1.539, 1.539, -1.633], [4.618, 7.696, -1.633], [-1.539, 4.618, -1.633], [-1.539, 7.696, -1.633], [4.618, 4.618, -1.633], [1.539, 4.618, -1.633], [1.539, 7.696, -1.633], [-4.618, 6.157, -0.544], [1.539, 3.079, -0.544], [-1.539, 3.079, -0.544], [-1.539, 6.157, -0.544], [-1.539, 9.236, -0.544], [4.618, 6.157, -0.544], [1.539, 6.157, -0.544], [1.539, 9.236, -0.544], [-3.079, 3.079, 0.544], [-3.079, 6.157, 0.544], [0.0, 0.0, 0.544], [0.0, 3.079, 0.544], [0.0, 6.157, 0.544], [0.0, 9.236, 0.544], [3.079, 3.079, 0.544], [3.079, 6.157, 0.544], [-3.079, 4.618, 1.633], [-3.079, 7.696, 1.633], [0.0, 1.539, 1.633], [0.0, 4.618, 1.633], [0.0, 7.696, 1.633], [0.0, 10.775, 1.633], [3.079, 4.618, 1.633], [3.079, 7.696, 1.633], [4.618, 7.696, 2.721], [-1.539, 4.618, 2.721], [-4.618, 4.618, 2.721], [1.539, 1.539, 2.721], [1.539, 4.618, 2.721], [1.539, 7.696, 2.721], [-1.539, 7.696, 2.721], [4.618, 4.618, 2.721], [-1.539, 3.079, 3.81], [-1.539, 6.157, 3.81], [-4.618, 6.157, 3.81], [1.539, 3.079, 3.81], [1.539, 6.157, 3.81], [1.539, 9.236, 3.81], [-1.539, 9.236, 3.81], [4.618, 6.157, 3.81], [0.001, 0.001, 4.904], [-0.001, 3.076, 4.895], [-3.083, 3.076, 4.9], [-3.078, 6.158, 4.905], [3.08, 3.078, 4.895], [3.078, 6.153, 4.904], [0.0, 6.152, 4.905], [0.006, 9.234, 4.9], [-3.075, 7.707, 5.992], [-3.087, 4.612, 5.992], [3.082, 4.606, 5.993], [0.01, 7.697, 5.992], [-0.004, 1.548, 5.993], [3.072, 7.696, 5.994], [-0.005, 4.603, 5.993], [0.007, 10.772, 5.993], [1.54, 1.559, 7.078], [-1.551, 4.599, 7.08], [-1.526, 7.709, 7.077], [-1.528, 10.761, 7.077], [1.539, 4.594, 7.078], [-1.549, 1.546, 7.079], [1.541, 7.688, 7.097], [-4.618, 4.619, 7.098], [-1.539, 6.155, 8.113], [4.618, 6.152, 8.132], [-4.622, 6.187, 8.161], [1.546, 6.121, 8.163], [1.539, 9.231, 8.194], [1.537, 3.076, 8.2], [-1.562, 3.064, 8.201], [-1.514, 9.241, 8.196], [-3.054, 6.232, 9.225], [-0.022, 6.084, 9.222], [-0.022, 0.058, 9.242], [3.105, 6.077, 9.246], [-0.014, 3.065, 9.326], [-3.063, 9.248, 9.315], [3.058, 9.238, 9.336], [0.02, 9.231, 9.337], [-2.72, 7.695, 10.969], [-0.368, 4.633, 10.975], [-3.15, 4.809, 10.98], [0.06, 7.493, 10.981], [-0.525, 1.447, 10.972], [3.595, 4.672, 10.979], [0.263, 11.105, 11.062], [2.814, 7.336, 11.074], [1.519, 3.066, 11.397], [1.539, 9.221, 11.56], [1.667, 5.35, 11.862], [-4.743, 6.931, 11.843], [-2.095, 2.904, 11.879], [-0.978, 9.394, 11.903], [-1.553, 6.159, 12.166], [4.611, 6.129, 13.258], [-2.892, 8.566, 13.568], [-0.211, 3.747, 13.566], [0.889, 7.398, 13.574], [-4.0, 4.89, 13.576], [-1.556, 6.152, 14.504], [3.448, 8.636, 14.279], [2.143, 4.972, 14.299], [0.904, 1.16, 14.275], [-0.392, 9.81, 14.303], [-0.925, 8.023, 15.646], [-2.169, 4.263, 15.623], [2.796, 6.803, 15.504], [1.516, 3.061, 15.56], [0.268, 11.652, 15.526], [-3.454, 6.765, 15.641], [1.536, 9.222, 15.532], [0.333, 5.52, 15.656], [-0.912, 1.809, 15.509], [3.967, 4.329, 15.534], [-2.795, 8.637, 16.714], [-4.036, 4.894, 16.731], [0.961, 7.388, 16.729], [-0.324, 3.641, 16.733], [4.602, 6.158, 16.703], [2.136, 4.915, 17.872], [0.908, 1.209, 17.868], [-0.314, 9.834, 17.862], [-1.548, 6.133, 17.876], [3.377, 8.606, 17.87], [-2.818, 8.586, 19.01], [-3.968, 4.876, 19.033], [0.947, 7.376, 19.033], [-0.363, 3.68, 19.033], [4.596, 6.188, 19.004], [4.0, 4.288, 20.059], [-3.389, 6.734, 20.176], [1.629, 9.196, 20.2], [0.269, 5.529, 20.169], [-0.985, 1.868, 20.212], [1.482, 3.041, 20.151], [0.297, 11.673, 20.077], [-0.957, 7.922, 20.093], [-2.151, 4.286, 20.315], [2.804, 6.843, 20.223], [2.179, 4.89, 21.273], [0.861, 1.197, 21.35], [-0.325, 9.784, 21.219], [-1.526, 6.178, 21.477], [3.428, 8.635, 21.642]]}, "structure_relaxed_in_r2scan": {"lattice_angstrom": [[6.157, 6.157, 0.0], [-6.157, 6.157, 0.0], [3.924, 0.627, 36.75]], "species": ["Hf", "Hf", "Hf", "Hf", "Hf", "Si", "Si", "Si", "Si", "Si", "Ni", "Ni", "Ni", "Ni", "Ni", "Ni", "Ni", "Ni", "Ni", "Ni", "Si", "Si", "Si", "Si", "Si", "Si", "Si", "Si", "C", "C", "C", "C", "C", "C", "C", "C", "Si", "Si", "Si", "Si", "Si", "Si", "Si", "Si", "C", "C", "C", "C", "C", "C", "C", "C", "Si", "Si", "Si", "Si", "Si", "Si", "Si", "Si", "C", "C", "C", "C", "C", "C", "C", "C", "Si", "Si", "Si", "Si", "Si", "Si", "Si", "Si", "C", "C", "C", "C", "C", "C", "C", "C", "Si", "Si", "Si", "Si", "Si", "Si", "Si", "Si", "C", "C", "C", "C", "C", "C", "C", "C", "Si", "Si", "Si", "Si", "Si", "Si", "Si", "Si", "C", "C", "C", "C", "C", "C", "C", "C", "Si", "Si", "Si", "Si", "Si", "Si", "Si", "Si", "C", "C", "C", "C", "C", "C", "C", "C", "Si", "Si", "Si", "Si", "Si", "Si", "Si", "Si", "C", "C", "C", "C", "C", "C", "C", "C", "Si", "Si", "Si", "Si", "Si", "Si", "Si", "Si", "C", "C", "C", "C", "C", "C", "C", "C", "Si", "Si", "Si", "Si", "Si", "Si", "Si", "Si", "Ni", "Ni", "Ni", "Ni", "Ni", "Ni", "Ni", "Ni", "Ni", "Si", "Si", "Si", "Si", "Si", "Si", "Hf", "Hf", "Hf", "Hf", "Hf", "Si", "Si", "Si", "Si", "Si", "Ni", "Ni", "Ni", "Ni", "Ni", "Ni", "Ni", "Ni", "Ni", "Ni", "Si", "Si", "Si", "Si", "Si", "Hf", "Hf", "Hf", "Hf", "Hf", "Si", "Si", "Si", "Si", "Si", "Ni", "Ni", "Ni", "Ni", "Ni", "Ni", "Ni", "Ni", "Ni", "Ni", "Si", "Si", "Si", "Si", "Si"], "cartesian_positions_angstrom": [[0.696, 5.419, -14.489], [-3.002, 6.673, -14.519], [4.314, 4.384, -14.507], [-0.623, 1.819, -14.563], [2.027, 9.335, -14.341], [1.689, 2.969, -13.216], [-1.652, 4.023, -13.131], [-1.332, 8.497, -12.742], [2.76, 6.466, -13.068], [-5.242, 5.977, -12.943], [-1.255, 6.258, -12.309], [4.83, 6.064, -12.321], [0.818, 7.687, -12.563], [-3.41, 4.85, -12.107], [3.38, 8.316, -12.074], [0.121, 10.198, -12.067], [0.289, 4.388, -12.07], [-3.362, 7.562, -12.038], [2.987, 4.404, -12.105], [0.137, 1.792, -12.008], [-1.555, 4.633, -10.463], [-1.887, 7.643, -10.334], [-1.558, 10.755, -10.422], [-1.409, 1.546, -10.34], [1.733, 7.756, -10.461], [1.502, 10.768, -10.311], [1.604, 4.599, -10.302], [1.494, 1.556, -10.224], [-1.556, 9.202, -9.295], [-1.53, 3.11, -9.267], [-1.562, 6.137, -9.267], [4.624, 6.14, -9.265], [1.563, 6.204, -9.32], [-4.661, 6.134, -9.2], [1.544, 9.217, -9.259], [1.544, 3.103, -9.164], [0.003, 6.18, -8.213], [-3.097, 6.133, -8.151], [-0.012, 9.207, -8.194], [-3.065, 3.079, -8.174], [3.088, 6.169, -8.185], [6.128, 6.139, -8.14], [-3.071, 9.24, -8.136], [-0.011, 3.106, -8.146], [-0.013, 10.747, -7.08], [3.083, 7.698, -7.083], [-0.004, 7.691, -7.089], [-0.0, 4.65, -7.084], [-3.077, 7.686, -7.071], [-3.081, 4.606, -7.069], [3.085, 4.632, -7.076], [-0.016, 1.544, -7.072], [1.538, 7.696, -5.998], [1.531, 10.764, -5.99], [1.538, 4.627, -5.993], [1.532, 1.539, -5.989], [-1.538, 7.69, -5.988], [-1.537, 4.626, -5.987], [-1.54, 10.772, -5.983], [4.614, 7.698, -5.982], [-1.538, 3.083, -4.899], [-1.539, 6.158, -4.895], [-4.621, 6.153, -4.903], [1.538, 3.082, -4.904], [1.54, 6.161, -4.9], [1.538, 9.23, -4.9], [-1.542, 9.232, -4.898], [4.618, 6.156, -4.896], [0.0, 0.0, -3.81], [0.0, 3.079, -3.81], [-3.079, 3.079, -3.81], [-3.079, 6.157, -3.81], [3.079, 3.079, -3.81], [3.079, 6.157, -3.81], [0.0, 6.157, -3.81], [0.0, 9.236, -3.81], [0.0, 1.539, -2.721], [0.0, 4.618, -2.721], [-3.079, 4.618, -2.721], [-3.079, 7.696, -2.721], [3.079, 4.618, -2.721], [3.079, 7.696, -2.721], [0.0, 7.696, -2.721], [0.0, 10.775, -2.721], [1.539, 10.775, -1.633], [1.539, 1.539, -1.633], [4.618, 7.696, -1.633], [-1.539, 4.618, -1.633], [-1.539, 7.696, -1.633], [4.618, 4.618, -1.633], [1.539, 4.618, -1.633], [1.539, 7.696, -1.633], [-4.618, 6.157, -0.544], [1.539, 3.079, -0.544], [-1.539, 3.079, -0.544], [-1.539, 6.157, -0.544], [-1.539, 9.236, -0.544], [4.618, 6.157, -0.544], [1.539, 6.157, -0.544], [1.539, 9.236, -0.544], [-3.079, 3.079, 0.544], [-3.079, 6.157, 0.544], [0.0, 0.0, 0.544], [0.0, 3.079, 0.544], [0.0, 6.157, 0.544], [0.0, 9.236, 0.544], [3.079, 3.079, 0.544], [3.079, 6.157, 0.544], [-3.079, 4.618, 1.633], [-3.079, 7.696, 1.633], [0.0, 1.539, 1.633], [0.0, 4.618, 1.633], [0.0, 7.696, 1.633], [0.0, 10.775, 1.633], [3.079, 4.618, 1.633], [3.079, 7.696, 1.633], [4.618, 7.696, 2.721], [-1.539, 4.618, 2.721], [-4.618, 4.618, 2.721], [1.539, 1.539, 2.721], [1.539, 4.618, 2.721], [1.539, 7.696, 2.721], [-1.539, 7.696, 2.721], [4.618, 4.618, 2.721], [-1.539, 3.079, 3.81], [-1.539, 6.157, 3.81], [-4.618, 6.157, 3.81], [1.539, 3.079, 3.81], [1.539, 6.157, 3.81], [1.539, 9.236, 3.81], [-1.539, 9.236, 3.81], [4.618, 6.157, 3.81], [0.001, 0.004, 4.901], [-0.001, 3.078, 4.895], [-3.083, 3.079, 4.9], [-3.079, 6.161, 4.902], [3.08, 3.081, 4.894], [3.078, 6.156, 4.902], [0.002, 6.156, 4.902], [0.006, 9.236, 4.9], [-3.075, 7.709, 5.986], [-3.087, 4.619, 5.989], [3.081, 4.613, 5.986], [0.014, 7.696, 5.99], [-0.005, 1.547, 5.989], [3.075, 7.697, 5.992], [-0.002, 4.609, 5.986], [0.007, 10.778, 5.988], [1.538, 1.561, 7.071], [-1.548, 4.613, 7.07], [-1.526, 7.708, 7.068], [-1.53, 10.768, 7.07], [1.539, 4.602, 7.073], [-1.548, 1.547, 7.08], [1.548, 7.689, 7.098], [-4.619, 4.63, 7.092], [-1.538, 6.161, 8.118], [4.616, 6.156, 8.147], [-4.618, 6.196, 8.16], [1.549, 6.124, 8.171], [1.542, 9.239, 8.184], [1.534, 3.081, 8.179], [-1.555, 3.075, 8.184], [-1.516, 9.245, 8.169], [-3.055, 6.224, 9.23], [-0.022, 6.113, 9.226], [-0.011, 0.052, 9.241], [3.1, 6.053, 9.259], [-0.013, 3.084, 9.312], [-3.064, 9.241, 9.277], [3.068, 9.333, 9.297], [0.013, 9.2, 9.312], [-2.701, 7.74, 10.976], [-0.37, 4.654, 11.001], [-3.144, 4.784, 10.988], [0.042, 7.529, 10.983], [-0.477, 1.458, 10.982], [3.549, 4.609, 10.988], [0.285, 11.135, 11.09], [2.826, 7.262, 11.144], [1.487, 3.05, 11.336], [1.549, 9.2, 11.57], [1.676, 5.286, 11.939], [-4.713, 6.941, 11.874], [-2.074, 2.869, 11.822], [-0.955, 9.446, 11.917], [-1.575, 6.179, 12.159], [4.601, 6.092, 13.187], [-2.868, 8.582, 13.559], [-0.25, 3.718, 13.559], [0.853, 7.358, 13.564], [-4.017, 4.898, 13.568], [-1.577, 6.15, 14.504], [3.424, 8.588, 14.24], [2.124, 4.956, 14.356], [0.901, 1.161, 14.289], [-0.394, 9.813, 14.325], [-0.921, 8.015, 15.663], [-2.198, 4.233, 15.585], [2.782, 6.793, 15.502], [1.501, 3.046, 15.536], [0.266, 11.661, 15.52], [-3.467, 6.76, 15.649], [1.534, 9.202, 15.529], [0.306, 5.521, 15.664], [-0.929, 1.797, 15.481], [3.966, 4.332, 15.544], [-2.808, 8.641, 16.705], [-4.049, 4.879, 16.727], [0.96, 7.378, 16.744], [-0.342, 3.625, 16.712], [4.595, 6.16, 16.71], [2.128, 4.91, 17.873], [0.904, 1.197, 17.858], [-0.326, 9.829, 17.864], [-1.557, 6.124, 17.882], [3.366, 8.595, 17.875], [-2.829, 8.586, 19.001], [-3.982, 4.86, 19.027], [0.972, 7.364, 19.055], [-0.382, 3.668, 19.007], [4.597, 6.192, 19.01], [3.991, 4.292, 20.056], [-3.404, 6.727, 20.152], [1.651, 9.185, 20.235], [0.228, 5.514, 20.144], [-0.993, 1.874, 20.206], [1.471, 3.059, 20.121], [0.297, 11.664, 20.098], [-0.962, 7.926, 20.058], [-2.174, 4.254, 20.304], [2.836, 6.867, 20.272], [2.155, 4.912, 21.229], [0.864, 1.216, 21.303], [-0.327, 9.776, 21.221], [-1.552, 6.176, 21.412], [3.453, 8.623, 21.708]]}}], "notes_on_the_results": {"notes": ["the search could add or remove atoms at the chemical potentials given, as if from a reservoir, and the interface energy includes what that gained; had the two crystals been their only source, with pure elements left over, the same cells would give 2.93 J/m², or less if those elements reacted in turn"]}, "run_times": ["structure search with the learned potential PET-MAD, 2 runs (237 to 242 atoms): 978 to 1,826 s each on 16 vCPUs (AMD EPYC).", "r²SCAN relaxation in our DFT code (237 atoms): 333 s on 16 vCPUs (AMD EPYC).", "r²SCAN single point in our DFT code (237 atoms): 3,386 s on 16 vCPUs (AMD EPYC)."]}